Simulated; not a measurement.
{"formula": "Na4CeNp3N8", "space_group": "R-3m", "property": "magnetic ground state among collinear orders", "method": {"name": "r²SCAN", "program": "dft", "known_error": "On compounds of Ce, Yb and the actinides in our tests, it told rightly whether a magnet has a net moment or is an antiferromagnet in 29 of 41, and gave moments to 30 of 43 that have no magnetic order."}, "notes": ["The moments are spins alone, and a site's is that within a sphere whose radius is about 0.4 of its atom's shortest bond.", "A label such as N1 counts that element's sites, in the structure's order.", "The values with spin–orbit coupling rest on a further run, with no atom moved and the spins started along c. All the others leave it out. A small change in an actinide's spin doesn't show that the coupling matters little.", "The polarisation is averaged over about 0.1 eV.", "r²SCAN leaves the 4f electron of trivalent Ce at the Fermi level, which can make an insulator a metal. A partly filled 4f shell has several states in r²SCAN, and a calculation can end in one that is up to 0.1 eV per atom above the lowest.", "A partly filled 5f shell has several states in r²SCAN, and a calculation can end in one that is up to 0.1 eV per atom above the lowest, with another gap and another ranking of the magnetic orders. In our tests, r²SCAN's volumes for metals with moments on uranium, plutonium or americium ran from 6% too small to 15% too large.", "The moments on neptunium are the spins alone, without the orbital moment, which opposes the spin and is usually as large or larger. The real moments on neptunium, and their order, may be quite different, and in many such metals they vanish.", "r²SCAN can give a metal moments that are too large, or that the real one lacks, and can choose the wrong order."], "caution": "Some of these results are doubtful; see the notes after them.", "values": {"magnetic_order": "ferromagnetic", "kind_of_order_is_decided_in_this_method": false, "net_moment_μB_per_formula_unit": 5.0, "magnetisation_T": 0.24, "site_moments_μB": {"Ce": 0.06, "Np": 1.73, "N1": -0.17, "N2": -0.14}, "spin_polarisation_at_fermi_level_percent": 100, "whole_band_gap_of_the_insulating_spin_eV": 1.97, "with_spin_orbit": {"sizes_of_spin_moments_μB": {"Np": 1.55, "N": 0.12}, "net_spin_moment_μB_per_formula_unit": 4.62}, "without_it_on_the_same_k_points": {"sizes_of_spin_moments_μB": {"Np": 1.73, "N": 0.14}, "net_spin_moment_μB_per_formula_unit": 5.0}, "list_of_orders": [{"order": "parallel spins", "energy_meV_per_magnetic_atom": 0}, {"order": "spins opposed in none of the Np–Np pairs at 3.51 Å and all at 5.94 Å", "energy_meV_per_magnetic_atom": 0.7}, {"order": "spins opposed in 1/3 of the Np–Np pairs at 3.51 Å and 1/3 at 5.94 Å", "energy_meV_per_magnetic_atom": 49}, {"order": "spins opposed in 1/3 of the Np–Np pairs at 3.51 Å and 2/3 at 5.94 Å", "energy_meV_per_magnetic_atom": 50}]}, "structure": {"cell": {"a": 7.011, "c": 16.766}, "sites": [["Na", "3a", 0, 0, 0], ["Na", "9e", 0.5, 0, 0], ["Ce", "3b", 0, 0, 0.5], ["Np", "9d", 0.5, 0, 0.5], ["N", "6c", 0, 0, 0.2295], ["N", "18h", 0.1576, 0.8424, 0.1061]], "relaxed_in": "r²SCAN", "starting_structure": "a calculated one from the Alexandria database"}, "ground_state": {"method": "r²SCAN", "program": "dft", "energy_above_hull_meV_per_atom": 15}, "notes_on_the_results": {"notes": ["By their coarse meshes of k-points, the list's energies can be several meV off.", "The magnetic order is undecided, since the lowest states are too close to rank with confidence. One of them has opposed spins and no net moment, and the values are for another.", "This is the lowest state found from ten collinear starts. The list's distances and energies, per Np, are from rougher runs with fewer k-points, on the structure relaxed from parallel spins. With the full k-points, and relaxed only where that promised a gain, the best other state lies 0.5 meV per Np higher. The list leaves out further states, from +51 up.", "The ground state's Fermi level lies about 0.3 eV above a gap of about 0.4 eV, with 2 electrons between them for every 16 atoms. It is a half-metal, with its gap in the minority spin. DFT can miss strong correlation in the 5f bands of neptunium, so the real states at the Fermi level may be quite different."]}}